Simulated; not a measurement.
{"step": "SiClF2* → SiF2* + Cl*", "face": "NiSi₂(111)", "about": "Part of a network of reactions for the thermal atomic layer deposition of NiSi2 on itself. The slab was cut from the crystal at rev-vdW-DF2's lattice (a = 5.437 Å), and is 10.9 Å thick, with its lowest 50% of atoms held and Si outermost. In rev-vdW-DF2 it had the lowest surface energy of 18 endings of 9 low-index faces that aren't polar, each in its smallest cell, at chemical potentials midway between those of the film's equilibria with its two neighbouring solids. In rev-vdW-DF2's tests of this slab with Cl, CO and an adatom, a finer k-mesh than the energies' moved an energy of adsorption by up to 0.02 eV (2.5%), a wider cell (where the site was the same) by 0.009 eV (1.1%), and more held layers by 0.01 eV (1.2%), where the percentages are of those energies' mean size.", "method": "Plane-wave PAW DFT in our DFT code. rev-vdW-DF2 made the structures and vibrations, from starts that learned potentials proposed, and r²SCAN+rVV10, optB88-vdW and RPBE are single points on those structures. optB88-vdW is close kin to rev-vdW-DF2, so their agreement shows little, and RPBE has no dispersion, so it binds large fragments too weakly. A star marks what is adsorbed. Each fragment is alone in its cell on a clean face, where a film that grows is crowded and rough. Energies are electronic, with no zero-point energy unless they say so. The slab is Ni36Si72, with its lowest 54 atoms held, in a cell of 1.15 nm² by 27.5 Å, with a dipole correction. Its k-mesh is 2×2 shifted for structures and 3×3 shifted for energies, which are extrapolated from a Gaussian smearing of 0.2 eV. Each energy had a search for lower electronic states. rev-vdW-DF2's also tested for a magnet, and the other methods have spin only where it found one. Wavenumbers are with the slab held still, so by the reduced mass the stretch of a bond to one of its atoms is too low, by up to about half where that atom is much the lighter. Reactants and products are each at their lowest found, and apart, from runs that aren't among those timed here. Atoms count as bonded within 1.22 times the sum of their covalent radii plus 0.1 Å, and hollows of different stacking aren't told apart.", "search": "The learned potential PET-MAD began 18 scans and 40 guesses with the bonds half made, and refined the lowest, which it also tried at 24 other places. Another learned potential climbed from 32 copies of the lowest tops. DFT tried 2 of the lowest paths, and a lower one may exist. Moves between sites and conformers are taken to be faster than the step. One calculator jumped between all these structures, which is the likely cause of any warning on its trajectory's energy.", "known_errors": ["Against 15 barriers of small molecules on Ru, Rh, Ir and NiAl, derived from measurements (three are those of functionals that match molecular beams, one of them RPBE), the mean absolute error was 0.41 eV (46% of the mean size) in rev-vdW-DF2, 0.50 (55%) in r²SCAN+rVV10, 0.35 (39%) in optB88-vdW and 0.16 (18%) in RPBE. On average rev-vdW-DF2 put the 7 from the gas 0.56 eV (77%) too low, the 5 splittings on the surface 0.29 eV (31%) too low and the 3 recombinations 0.28 eV (22%) too high. In rev-vdW-DF2, 29 differences between them of over 0.2 eV (0.87 on average) were 58% off, and 86% had the right sign. So rev-vdW-DF2 missed our pass mark (0.2 eV and 25%, with differences under 50% off and 85% right in sign). RPBE met it. Trends between faces are barely tested. No measured case had a halogen, a precursor or a large ligand, or was on Mo or a silicide.", "A random 162 steps were searched again on PET-MAD alone, about three times as hard and from another seed. In rev-vdW-DF2 its top was over 0.1 eV lower (about 14% of a typical barrier) in 24, and that much higher in 11. Only 10 of the lower ones were converged saddles that lead to the products, and those were at most 0.5 eV lower.", "As a test of the program alone, VASP made r²SCAN+rVV10 single points on the same structures for 1099 steps of smaller fragments without spin. Its barriers differed from our DFT code's by a mean 0.004 eV (0.6% of their mean size), and by at most 0.03."], "outcome": "The top is a saddle that was converged on DFT's forces, with a negative curvature along its mode. DFT relaxations from its two sides gave the structures before and after it. Those could stop at 0.05 eV/Å, so either may be a shelf and no true minimum.", "top_above_the_reactants_eV": {"rev-vdW-DF2": 0.79, "r²SCAN+rVV10": 0.9, "optB88-vdW": 0.87, "RPBE": 0.98, "range": "0.19 eV, 21% of their mean size (0.11 eV without RPBE)"}, "reaction_energy_eV": {"rev-vdW-DF2": 0.19, "r²SCAN+rVV10": 0.27, "optB88-vdW": 0.2, "RPBE": 0.21, "range": "0.08 eV, 37% of their mean size (0.08 eV without RPBE)", "signs": "agree"}, "rates": {"about": "By transition-state theory, at kT/h over the highest in free energy of the top and the two sides, with no tunnelling, diffusion or count of equivalent paths. Where two fragments meet, a constant is per site, and is to be multiplied by both coverages. The adsorbate's atoms vibrate harmonically on a rigid slab, with imaginary modes and those under 50 cm⁻¹ raised to that, which understates the entropy of what is loosely bound.", "°C": [200, 300, 400], "forward": {"rev-vdW-DF2_zero_point_change_to_the_top_eV": -0.02, "rev-vdW-DF2_prefactor_over_the_top_at_300_°C_per_s": "1.5e+12", "log10_rate_constant_per_s": {"rev-vdW-DF2": [4.0, 5.4, 6.5], "r²SCAN+rVV10": [2.8, 4.5, 5.6], "optB88-vdW": [3.2, 4.8, 5.9], "RPBE": [1.9, 3.7, 5.0], "range": [2.1, 1.7, 1.5], "range_without_RPBE": [1.2, 0.9, 0.9]}}, "backward": {"rev-vdW-DF2_zero_point_change_to_the_top_eV": 0.0, "rev-vdW-DF2_prefactor_over_the_top_at_300_°C_per_s": "1.3e+12", "log10_rate_constant_per_s": {"rev-vdW-DF2": [5.7, 6.8, 7.6], "r²SCAN+rVV10": [5.4, 6.6, 7.4], "optB88-vdW": [5.0, 6.3, 7.1], "RPBE": [3.8, 5.3, 6.3], "range": [1.9, 1.5, 1.3], "range_without_RPBE": [0.7, 0.5, 0.5]}}}, "in_rev-vdW-DF2": {"apart": {"SiClF2*": "Si to 1 Si", "Cl*": "Cl to 1 Si", "SiF2*": "Si to 2 Si"}, "along_the_path": {"before": {"eV_against_the_top_on_the_structures_mesh": -0.27, "parting_Si2–Cl4_Å": 2.08, "bonded": "Si to 1 Ni and 2 Si"}, "top": {"eV_against_the_top_on_the_structures_mesh": 0.0, "parting_Si2–Cl4_Å": 2.32, "bonded": "Si to 1 Ni and 2 Si; Cl to 1 Si"}, "after": {"eV_against_the_top_on_the_structures_mesh": -0.22, "parting_Si2–Cl4_Å": 3.41, "bonded": "Si to 1 Ni and 1 Si; Cl to 1 Si"}}, "at_the_top": {"bonds_to_the_slab_Å": {"Si2–Ni(s)": [2.29], "Si2–Si(s)": [2.5, 2.87], "Cl4–Si(s)": [2.41]}, "own_bonds_Å": {"F1–Si2": 1.6, "Si2–F3": 1.61, "Si2–Cl4": 2.32}, "bader_charge_e": -0.27, "bader_charges_e": {"F1": -0.85, "Si2": 2.1, "F3": -0.86, "Cl4": -0.66}, "work_function_eV": {"clean": 4.74, "with_it": 5.12}, "d_band_centre_of_the_bonded_atoms_when_clean_eV": -2.67, "largest_move_of_a_slab_atom_Å": 0.2, "wavenumbers_cm-1": "66i 62 75 81 162 166 198 250 280 356 790 871", "structure_Å": "F1 0.00 0.00 2.72; Si2 0.60 -1.07 1.68; F3 0.49 -2.51 2.40; Cl4 2.81 -0.93 2.34; Ni(s) 0.88 -0.57 -0.54; Si(s) -1.20 -1.67 0.04; Si(s) 2.88 -1.62 0.03"}}, "run_times": ["a search for a fragment's poses with the learned potential PET-MAD (112 atoms): 872 s on 16 vCPUs (AMD EPYC).", "a search for a step's saddles with the learned potential PET-MAD (112 atoms): 2,219 s on 16 vCPUs (Intel Xeon).", "rev-vdW-DF2 search for a saddle and its ends in our DFT code, with the learned potential PET-MAD choosing the steps (112 atoms): 1,122 s on 16 vCPUs (AMD EPYC).", "rev-vdW-DF2 relaxation of a slab in our DFT code (108 atoms): 33 s on 16 vCPUs (AMD EPYC).", "rev-vdW-DF2 single point on a slab in our DFT code, with a search for lower electronic states, 3 runs (108 to 112 atoms): 26 to 387 s each on 16 vCPUs (AMD EPYC).", "r²SCAN+rVV10 single point on a slab in our DFT code, with a search for lower electronic states, 2 runs (108 to 112 atoms): 128 to 293 s each on 16 vCPUs (AMD EPYC).", "optB88-vdW single point on a slab in our DFT code, with a search for lower electronic states, 2 runs (108 to 112 atoms): 46 to 47 s each on 16 vCPUs (AMD EPYC).", "RPBE single point on a slab in our DFT code, with a search for lower electronic states, 2 runs (108 to 112 atoms): 45 to 79 s each on 16 vCPUs (AMD EPYC).", "searches for saddles and their ends with a learned potential, and not DFT (112 atoms): 14 s on one shared H100.", "rev-vdW-DF2 force constants of an adsorbate by finite differences in our DFT code (112 atoms): 552 s on 16 vCPUs (Intel Xeon)."]}